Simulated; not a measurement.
{"formula": "Pb2O3", "space_group": "Cmcm", "property": "infrared spectrum", "method": {"name": "r²SCAN+rVV10, from the harmonic vibrations at Γ and the Born charges, with the response to a field in r²SCAN", "program": "dft", "known_error": "In our tests of r²SCAN on 200 measured infrared and Raman lines of 41 crystals, half of the frequencies were within 1.6% and nine in ten within 7%, soft ones worst, but no intensity was compared with a measurement."}, "notes": ["By symmetry, the optical modes are 4Ag + 3B1g + B2g + 4B3g, seen in Raman spectra alone; 5B1u + 5B2u + 3B3u, seen in infrared spectra alone; and 2Au, seen in neither.", "Only a few kinds of bond are examined in naming a mode's motion, so it may also stretch others.", "The lines are at their harmonic, transverse frequencies. Stability away from Γ wasn't calculated. Intensities are areas, averaged over directions and for a mole of the formula as it's written. A relative one has the largest as 100, and is null where symmetry forbids the line. Brackets give the direction of the field that is absorbed. Only the main shares of the kinetic energy are given.", "The values leave out spin–orbit coupling.", "The remaining notes are on the crystal's structure and ground state.", "The gap in r²SCAN+rVV10 is typically 20 to 30% too narrow, by our tests."], "caution": "Some of these results are doubtful; see the notes after them.", "structure": {"cell": {"a": 3.341, "b": 11.045, "c": 8.15}, "sites": [["Pb", "4a", 0, 0, 0], ["Pb", "4c", 0, 0.2707, 0.25], ["O", "4c", 0, 0.9247, 0.25], ["O", "8f", 0, 0.3729, 0.5358]], "relaxed_in": "r²SCAN+rVV10", "starting_structure": "a calculated one from the Alexandria database"}, "values": {"infrared_active_lines": 13, "strongest_line_cm-1": 248, "its_intensity_km_per_mol": 1096, "total_intensity_km_per_mol": 4298, "highest_polar_longitudinal_frequency_cm-1": 560, "lines": [{"frequency_cm-1": 45, "symmetry": "B1g", "relative_intensity": null, "raman_active": true, "kinetic_energy": "Pb 99%"}, {"frequency_cm-1": 54, "symmetry": "B1u (∥ c)", "relative_intensity": 10, "raman_active": false, "kinetic_energy": "Pb 90%"}, {"frequency_cm-1": 62, "symmetry": "Au", "relative_intensity": null, "raman_active": false, "kinetic_energy": "Pb 92%"}, {"frequency_cm-1": 63, "symmetry": "B3u (∥ a)", "relative_intensity": 2, "raman_active": false, "kinetic_energy": "Pb 96%"}, {"frequency_cm-1": 85, "symmetry": "B3g", "relative_intensity": null, "raman_active": true, "kinetic_energy": "Pb 99%"}, {"frequency_cm-1": 86, "symmetry": "Ag", "relative_intensity": null, "raman_active": true, "kinetic_energy": "Pb 97%"}, {"frequency_cm-1": 102, "symmetry": "B1u (∥ c)", "relative_intensity": 2, "raman_active": false, "kinetic_energy": "Pb 83%, O 17%"}, {"frequency_cm-1": 114, "symmetry": "B2u (∥ b)", "relative_intensity": 6, "raman_active": false, "kinetic_energy": "Pb 91%"}, {"frequency_cm-1": 168, "symmetry": "B2u (∥ b)", "relative_intensity": 7, "raman_active": false, "kinetic_energy": "Pb 88%"}, {"frequency_cm-1": 198, "symmetry": "B1u (∥ c)", "relative_intensity": 75, "raman_active": false, "kinetic_energy": "O 80%, Pb 20%"}, {"frequency_cm-1": 231, "symmetry": "B3g", "relative_intensity": null, "raman_active": true, "kinetic_energy": "O 100%", "motion": "stretches Pb–O"}, {"frequency_cm-1": 242, "symmetry": "Ag", "relative_intensity": null, "raman_active": true, "kinetic_energy": "O 98%"}, {"frequency_cm-1": 248, "symmetry": "B3u (∥ a)", "relative_intensity": 100, "raman_active": false, "kinetic_energy": "O 91%", "motion": "stretches Pb–O"}, {"frequency_cm-1": 271, "symmetry": "B1g", "relative_intensity": null, "raman_active": true, "kinetic_energy": "O 100%", "motion": "stretches Pb–O"}, {"frequency_cm-1": 285, "symmetry": "B1g", "relative_intensity": null, "raman_active": true, "kinetic_energy": "O 99%", "motion": "stretches Pb–O"}, {"frequency_cm-1": 294, "symmetry": "B2g", "relative_intensity": null, "raman_active": true, "kinetic_energy": "O 100%", "motion": "stretches Pb–O"}, {"frequency_cm-1": 309, "symmetry": "B2u (∥ b)", "relative_intensity": 92, "raman_active": false, "kinetic_energy": "O 78%, Pb 22%", "motion": "stretches Pb–O"}, {"frequency_cm-1": 339, "symmetry": "Ag", "relative_intensity": null, "raman_active": true, "kinetic_energy": "O 99%", "motion": "stretches Pb–O"}, {"frequency_cm-1": 349, "symmetry": "B2u (∥ b)", "relative_intensity": 18, "raman_active": false, "kinetic_energy": "O 97%", "motion": "stretches Pb–O"}, {"frequency_cm-1": 350, "symmetry": "B1u (∥ c)", "relative_intensity": 5, "raman_active": false, "kinetic_energy": "O 85%", "motion": "stretches Pb–O"}, {"frequency_cm-1": 362, "symmetry": "Au", "relative_intensity": null, "raman_active": false, "kinetic_energy": "O 92%", "motion": "stretches Pb–O"}, {"frequency_cm-1": 378, "symmetry": "B3u (∥ a)", "relative_intensity": 44, "raman_active": false, "kinetic_energy": "O 94%", "motion": "stretches Pb–O"}, {"frequency_cm-1": 397, "symmetry": "B2u (∥ b)", "relative_intensity": 0, "raman_active": false, "kinetic_energy": "O 93%", "motion": "stretches Pb–O"}, {"frequency_cm-1": 410, "symmetry": "B3g", "relative_intensity": null, "raman_active": true, "kinetic_energy": "O 99%", "motion": "stretches Pb–O"}, {"frequency_cm-1": 486, "symmetry": "Ag", "relative_intensity": null, "raman_active": true, "kinetic_energy": "O 99%", "motion": "stretches Pb–O"}, {"frequency_cm-1": 507, "symmetry": "B1u (∥ c)", "relative_intensity": 31, "raman_active": false, "kinetic_energy": "O 97%", "motion": "stretches Pb–O"}, {"frequency_cm-1": 551, "symmetry": "B3g", "relative_intensity": null, "raman_active": true, "kinetic_energy": "O 100%", "motion": "stretches Pb–O"}]}, "ground_state": {"method": "r²SCAN+rVV10", "program": "dft", "energy_above_hull_meV_per_atom": 16, "magnetic_order": "none"}, "notes_on_the_results": {"notes": ["The second strongest line, at 309 cm⁻¹, is 92% as strong as the strongest, so a small error could make them change places.", "The Born charges, as means over directions and each element's atoms, are 3.95 for Pb and −2.63 for O. A line's dipole needn't follow from the mean Born charges, since their principal values run from 3.31 to 5.04 for Pb.", "The remaining notes are on the crystal's structure and ground state.", "The crystal lies 16 meV per atom above another structure of this formula, one from the Materials Project in space group P2_1/c."]}, "run_times": {"this_property": ["r²SCAN+rVV10 finite-difference Γ-point phonons with their ground state (10 atoms, 162 k-points): 44 s on 16 vCPUs (AMD EPYC).", "r²SCAN DFPT permittivity and Born charges with their ground state (10 atoms, 162 k-points, further k-points of its own for the field's response): 15 s on 16 vCPUs (AMD EPYC).", "Together these used 16 vCPU-minutes."]}}